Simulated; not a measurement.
{"formula": "Zr2Mn2In", "space_group": "Cmmm", "property": "plasma frequency and Fermi velocity", "method": {"name": "r²SCAN", "program": "The DFT code and BoltzTraP2 26.3.1", "known_error": "In our tests on 28 metals, its plasma frequencies missed the measured ones by 13% in the median and were mostly too high, most of all in the magnets Fe and FeSn, at 1.7 and 2.6 times the measured."}, "notes": ["BoltzTraP2 interpolated the bands from 342 irreducible k-points. The sums over the Fermi surface are at 300 K, without spin–orbit coupling. The plasma frequency is Drude's, unscreened. All electrons are taken to have one mean free path λ, which isn't calculated. Correlations that make electrons heavier are left out.", "These are the figures of the magnetic order that is given, and can change much with that order.", "The remaining notes are on the crystal's structure and ground state.", "r²SCAN can give a metal moments that are too large, or that the real one lacks, and can choose the wrong order.", "r²SCAN's large moments on Mn made several metals' volumes over 5% too large in our tests."], "caution": "The crystal's structure or ground state is in some doubt; see the notes after the results.", "structure": {"cell": {"a": 4.567, "b": 14, "c": 3.078}, "sites": [["Zr", "4i", 0, 0.1208, 0], ["Mn", "4j", 0, 0.2984, 0.5], ["In", "2c", 0.5, 0, 0.5]], "relaxed_in": "r²SCAN", "starting_structure": "a calculated one from the Alexandria database"}, "values": {"plasma_frequency_eV": 3.59, "rms_fermi_velocity_1e5_m_per_s": 3.44, "resistivity_times_mean_free_path_1e-16_ohm_m2": 14.4, "lowest_plasma_frequency_eV": 2.36, "highest_plasma_frequency_eV": 4.43, "resistivity_times_mean_free_path_along_best_axis_1e-16_ohm_m2": 10.3, "resistivity_times_mean_free_path_along_worst_axis_1e-16_ohm_m2": 29.9, "spin_polarisation_of_current_percent": 37}, "ground_state": {"method": "r²SCAN", "program": "dft", "energy_above_hull_meV_per_atom": 129, "magnetic_order": "ferromagnetic", "kind_of_order_is_decided_in_this_method": false}, "notes_on_the_results": {"notes": ["The plasma frequency is 4.43 eV along c, 3.69 along a and 2.36 along b, with a root mean square of 3.59.", "The resistivity times λ is 10.3 × 10⁻¹⁶ Ω m² along c, 12.9 along a and 29.9 along b, with a harmonic mean of 14.4.", "The mean plasma frequency is 2.97 eV for the majority spin and 2.02 eV for the minority spin, which add in squares. In these sums the two spins have 0.40 and 0.42 states per eV and atom, with root-mean-square velocities of 4.09 and 2.70 × 10⁵ m/s. With one relaxation time, the current's spin polarisation is 37%, in favour of the majority spin.", "The remaining notes are on the crystal's structure and ground state.", "The crystal's relaxation moved far from the starting structure.", "Another structure of this formula, one built by analogy with a form of Zr₂Ni₂In, in space group P4/mbm, lies 61 meV per atom below the crystal.", "The magnetic order is undecided, since the lowest states are too close to rank with confidence."]}, "run_times": {"this_property": ["r²SCAN single point with band energies, 3 runs (5 atoms, 936 k-points, spin-polarised): from 12 s (bands at 342 k-points) to 17 s (bands at 320 k-points) on 16 vCPUs (AMD EPYC), summing to 44 s.", "BoltzTraP2, band interpolation and Boltzmann transport, 2 runs (5 atoms, 9 bands): 7 s (140 irreducible k-points) and 7 s (342 irreducible k-points) on 4 vCPUs (AMD EPYC).", "Together these used 13 vCPU-minutes."]}}